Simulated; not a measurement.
{"formula": "Sr3PdGa3", "space_group": "C2/m", "property": "orbital make-up of the electronic states", "method": {"name": "r²SCAN, with Löwdin's projections of the states", "program": "our DFT code", "known_error": "In our tests on 61 crystals, our DFT code and VASP agreed within 0.05 eV on a centre and 1 point on a share nine times in ten, but another choice of orbitals often changes a share by 10 to 60% of itself, and typically moves a centre by 0.1 eV, or by 0.3 for an early metal's d and 0.7 for a metal's p."}, "notes": ["Our DFT code projects the states on free atoms' orbitals, made orthogonal by Löwdin's method, and our own script averages over energy, so counts and shares are approximate.", "A shell's centre is the mean energy of the middle 80% of its filled states, over all its element's atoms, and its marks are the means around their 10% and 90% points. Its count includes its share of the bonds, so a formally empty shell has one too.", "Energies are from the Fermi level, and states are counted down to −12 eV, or −17 for Ga 4s and Ga 4p. A shell may have gaps between its marks, so its centre is a mean and needn't be a level. Weight in a distant band can pull a mark far out, and the centre too.", "Densities of states are of both spins, and are converged to about 5%, except beside narrow peaks and in dips. Those at the Fermi level are averaged over about 0.1 eV, so beside a steep edge they take in its tail.", "The rest of the states lies in shells that aren't named, such as most elements' outer s, or in no orbital, as between the atoms. Most metals' empty p shells aren't projected on, so their neighbours' counts and shares take in part of that weight.", "The empty d shell of Sr is projected on for the shares, and not for the counts.", "The d shell of Sr is wide enough to take in part of the neighbours' states, so its weight at the Fermi level can be too high."], "values": {"filled_shells": {"Pd 4d": {"electrons_per_atom": 9.4, "centre_eV": -3.16, "lower_mark_eV": -4.1, "upper_mark_eV": -2.2}, "Ga 4s": {"electrons_per_atom": 1.5, "centre_eV": -5.93, "lower_mark_eV": -7.6, "upper_mark_eV": -2.3}, "Ga 4p": {"electrons_per_atom": 2.7, "centre_eV": -1.58, "lower_mark_eV": -4.6, "upper_mark_eV": -0.2}}, "states_at_the_fermi_level_per_eV_per_atom": 0.77, "mean_states_per_eV_per_atom_in_ranges_from_the_fermi_level": {"−1.5 to 0 eV": 0.61, "−0.3 to 0 eV": 0.81, "0 to 0.3 eV": 0.59, "0 to 1.5 eV": 0.59}, "shares_at_the_fermi_level_percent": {"Ga 4p": 56, "Sr 4d": 32, "Pd 4d": 4, "Ga 4s": 2, "the rest": 6}, "states_at_the_fermi_level_per_eV_per_atom_of_its_element": {"Sr 4d": 0.57, "Pd 4d": 0.21, "Ga 4s": 0.028, "Ga 4p": 1.02}}, "structure": {"cell": {"a": 11.619, "b": 4.582, "c": 15.374, "beta": 109.51}, "sites": [["Sr", "4i", 0.0172, 0, 0.3859], ["Sr", "4i", 0.1095, 0, 0.9238], ["Sr", "4i", 0.2438, 0, 0.2317], ["Pd", "4i", 0.2681, 0, 0.6077], ["Ga", "4i", 0.3206, 0, 0.4568], ["Ga", "4i", 0.4058, 0, 0.9225], ["Ga", "4i", 0.4525, 0, 0.7641]], "relaxed_in": "r²SCAN", "starting_structure": "a calculated one from the Alexandria database"}, "ground_state": {"method": "r²SCAN", "program": "our DFT code", "energy_above_hull_meV_per_atom": 47, "magnetic_order": "none"}, "notes_on_the_results": {"notes": ["Within 1.5 eV of the Fermi level the density of states, per eV and atom and averaged over about 0.1 eV, is highest (0.83) at −0.10 eV. Within 1.5 eV of the Fermi level it is lowest (0.43) at +0.90 eV."]}, "run_times": {"this_property": ["Our DFT code, r²SCAN single point with density of states, 2 runs (14 atoms, 9×9×9 k-mesh, 16×16×16 k-mesh for the density of states): 3.4 to 4.2 min each on 16 vCPUs (AMD EPYC).", "Of these, the runs added for the analysis of the shells (methods run: r²SCAN) used 67 vCPU-minutes.", "Of these, the runs added for the analysis of the Fermi level (methods run: r²SCAN) used 54 vCPU-minutes.", "A calculation may also rest on runs that weren't added for it."]}}